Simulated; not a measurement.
{"formula": "Ag2Au8Sb", "space_group": "P4/mmm", "property": "Mössbauer parameters", "of": {"nucleus": "121Sb"}, "method": {"name": "r²SCAN", "program": "dft", "known_error": "In our tests its isomer shifts missed 16 measured ones by 0.5 mm/s on average, and its quadrupole couplings missed 83 measured ones of various elements, three of them Sb's, by 10% in the median."}, "notes": ["The parameters are for atoms at rest. Velocities are for the γ ray of 37.13 keV. The coupling is eQVzz, for the ground level's tabulated quadrupole moment Q of −543 mb (Stone, IAEA, INDC(NDS)-0833, 2021).", "The isomer shift is against InSb, from the density at the nucleus by a straight line that is fitted to the measured shifts of 16 sites. In our tests that line put InSb itself at +0.47 mm/s, and not at zero. How well it ranks similar crystals hasn't been tested.", "Spin–orbit coupling is left out, which can move the gradients at and beside Au and Sb. In our tests it moved some heavy elements' by next to nothing, and Bi's in Bi₂Se₃ by over half."], "caution": "Some of these results are doubtful; see the notes after them.", "values": {"sites": {"Sb": {"isomer_shift_mm_per_s": -2.06, "quadrupole_coupling_mm_per_s": -1.52, "Vzz_1e21_V_per_m2": 3.46, "asymmetry": 0, "Vzz_axis": "along c"}}}, "structure": {"cell": {"a": 4.087, "c": 12.428}, "sites": [["Ag", "2g", 0, 0, 0.3319], ["Au", "2e", 0, 0.5, 0.5], ["Au", "2h", 0.5, 0.5, 0.3329], ["Au", "4i", 0, 0.5, 0.1631], ["Sb", "1a", 0, 0, 0]], "relaxed_in": "r²SCAN", "starting_structure": "a calculated one from the Alexandria database"}, "ground_state": {"method": "r²SCAN", "program": "dft", "energy_above_hull_meV_per_atom": 50, "magnetic_order": "none"}, "notes_on_the_results": {"notes": ["At Sb, a coarser mesh of k-points changes the quadrupole coupling by 0.14 mm/s.", "By Löwdin's projections, Sb's valence shell holds 1.85 s and 3.48 p electrons, of which the p orbital along the axis of Vzz holds 1.16 electrons, and the two across it 1.16 each on average. These counts move charge from anions to cations, so they compare only between sites with like neighbours, and to about 0.03 electron. In our tests an imbalance of under 0.2 electron followed the gradient poorly. In a few test crystals an s electron was worth about −19 mm/s of shift, and a p electron +1."]}, "run_times": {"this_property": ["r²SCAN single point with electric field gradients (11 atoms, 968 k-points): 12 s on 16 vCPUs (AMD EPYC).", "r²SCAN single point with electric field gradients (11 atoms, 432 k-points): 18 s on 4 vCPUs (AMD EPYC).", "r²SCAN single point (11 atoms, 432 k-points): 26 s on 4 vCPUs (AMD EPYC).", "Together these used 6.1 vCPU-minutes."]}}